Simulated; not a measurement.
{"formula": "CaF2", "space_group": "Fm-3m", "property": "a dopant's or impurity's charge states, levels and formation energy", "of": {"defect": "Re on Ca's site"}, "series": ["Guests on Ca's site in CaF2 (Fm-3m)", "Re on Ca's site in different crystals"], "results": {"r²SCAN": {"method": {"name": "r²SCAN supercell at one k-point, searched from several starting structures in PBEsol, corrected for its size, and set against HSE06's band edges, with the energies of the states that are stable or nearly so from a larger supercell of 117 atoms", "program": "VASP 6.6.1 for the supercells and the alignment of the band edges, and our DFT code for the host's permittivities, gap in HSE06 and competing phases, with our own scripts for the search, the relaxations and the size correction", "known_error": "As it's run here, against 33 measured levels of 4d and 5d metals on a site (21 in Si or Ge), this method was 0.18 eV off on average, or 14% of the gap (35% at worst), and mostly too high, where guessing mid-gap is 26% off. Any that it didn't find in the gap (5) count as at its edge. That passed our mark. The tests of the method as it's run here weren't blind: the calculation, and our rules for which values count, were refined after results on those cases had been seen, though nothing was fitted to them. Formation energies were checked only for 8 interstitial 3d metals in Si, and were 0.43 eV (16%) from measured ones on average, and mostly too low.", "formation_energies": "They are VASP's, all lowered by 0.06 eV, which is our DFT code's difference from it on single points at a charge of +1, each with its own elements. That is because VASP's PAW files here are lighter. At a charge of +4 the shifted energy still lies about 0.94 eV above our DFT code's."}, "values": {"host_band_gap_in_HSE06_eV": 9.44, "stable_charges": [4, 3, 2, 1, 0, -1, -2, -3, -4], "further_charges_may_be_stable": true, "transition_levels": [{"charges": "+4/+3", "above_valence_band_eV": 0.9, "below_conduction_band_eV": 8.55}, {"charges": "+3/+2", "above_valence_band_eV": 2.89, "below_conduction_band_eV": 6.56}, {"charges": "+2/+1", "above_valence_band_eV": 4.42, "below_conduction_band_eV": 5.03}, {"charges": "+1/0", "above_valence_band_eV": 6.78, "below_conduction_band_eV": 2.67}, {"charges": "0/-1", "above_valence_band_eV": 7.2, "below_conduction_band_eV": 2.24}, {"charges": "-1/-2", "above_valence_band_eV": 7.53, "below_conduction_band_eV": 1.92}, {"charges": "-2/-3", "above_valence_band_eV": 8.9, "below_conduction_band_eV": 0.55}, {"charges": "-3/-4", "above_valence_band_eV": 9.14, "below_conduction_band_eV": 0.3}], "formation_energy_with_fermi_level_at_valence_band_top_eV": {"+4": -10.21, "+3": -9.32, "+2": -6.43, "+1": -2.01, "0": 4.77, "-1": 11.97, "-2": 19.5, "-3": 28.4, "-4": 37.54, "-5": 47.47}, "formation_energy_with_fermi_level_in_mid_gap_eV": 2.71, "growth_for_these_energies": {"favours_the_defect": "most", "chemical_potentials_from_elements_at_0_K_eV": {"Re": 0.0, "Ca": -6.83}, "in_equilibrium_with": ["elemental Re", "solid CaReF₆ (structure by analogy)"]}, "unpaired_electrons": {"+4": 1, "+3": 2, "+2": 1, "+1": 0, "0": 3, "-1": 2, "-2": 3, "-3": 4, "-4": 3}}, "bader_charges": {"method": "Bader's partition of r²SCAN's density in our DFT code, on VASP's structures and spins, in units of e. They are usually much smaller than formal charges.", "by_the_cell's_charge": {"+4": {"guest": 3.3, "atom_that_it_replaces": 1.69, "nearest_neighbours": [{"element": "F", "count": 8, "mean_charge": -0.64, "in_the_perfect_crystal": -0.85}]}, "+3": {"guest": 2.96, "atom_that_it_replaces": 1.69, "nearest_neighbours": [{"element": "F", "count": 8, "mean_charge": -0.7, "in_the_perfect_crystal": -0.85}]}, "+2": {"guest": 2.51, "atom_that_it_replaces": 1.69, "nearest_neighbours": [{"element": "F", "count": 8, "mean_charge": -0.75, "in_the_perfect_crystal": -0.85}]}, "+1": {"guest": 1.99, "atom_that_it_replaces": 1.69, "nearest_neighbours": [{"element": "F", "count": 8, "mean_charge": -0.79, "in_the_perfect_crystal": -0.85}]}, "0": {"guest": 1.41, "atom_that_it_replaces": 1.69, "nearest_neighbours": [{"element": "F", "count": 4, "mean_charge": -0.77, "in_the_perfect_crystal": -0.85}]}, "−1": {"guest": 0.8, "atom_that_it_replaces": 1.69, "nearest_neighbours": [{"element": "F", "count": 4, "mean_charge": -0.8, "in_the_perfect_crystal": -0.85}]}, "−2": {"guest": 0.17, "atom_that_it_replaces": 1.69, "nearest_neighbours": [{"element": "F", "count": 2, "mean_charge": -0.79, "in_the_perfect_crystal": -0.85}]}, "−3": {"guest": -0.43, "atom_that_it_replaces": 1.69, "nearest_neighbours": [{"element": "F", "count": 4, "mean_charge": -0.85, "in_the_perfect_crystal": -0.85}]}, "−4": {"guest": -1.09, "atom_that_it_replaces": 1.69, "nearest_neighbours": [{"element": "Ca", "count": 4, "mean_charge": 1.59, "in_the_perfect_crystal": 1.69}, {"element": "F", "count": 6, "mean_charge": -0.86, "in_the_perfect_crystal": -0.85}]}}}, "second_code": {"method": "Our DFT code repeated the stable states in r²SCAN as single points on VASP's structures and spins, with its own PAW files and its own energies of the elements. It then searched each for a lower electronic state, with the spin free and the atoms held. The structures, the band edges, any change in a larger supercell and any hydrogen-like estimate are taken from the first calculation, so those aren't checked.", "levels_above_valence_band": {"(+4/+3)": {"VASP_eV": 0.9, "dft_eV": 1.27, "difference_as_percent_of_the_gap": 4.0}, "(+3/+2)": {"VASP_eV": 2.89, "dft_eV": 3.2, "difference_as_percent_of_the_gap": 3.3}, "(+2/+1)": {"VASP_eV": 4.42, "dft_eV": 4.67, "difference_as_percent_of_the_gap": 2.7}, "(+1/0)": {"VASP_eV": 6.78, "dft_eV": 6.58, "difference_as_percent_of_the_gap": -2.1}, "(0/−1)": {"VASP_eV": 7.2, "dft_eV": 7.28, "difference_as_percent_of_the_gap": 0.8}, "(−1/−2)": {"VASP_eV": 7.53, "dft_eV": 7.54, "difference_as_percent_of_the_gap": 0.1}, "(−2/−3)": {"VASP_eV": 8.9, "dft_eV": 8.95, "difference_as_percent_of_the_gap": 0.6}, "(−3/−4)": {"VASP_eV": 9.14, "dft_eV": 9.11, "difference_as_percent_of_the_gap": -0.3}}, "formation_energy_from_the_elements_in_mid_gap": {"VASP_eV": 9.61, "dft_eV": 9.55, "difference_as_percent": -0.6}, "search_by_charge": {"+4": "It found no state more than 0.05 eV lower.", "+3": "It found no state more than 0.05 eV lower.", "+2": "It found no state more than 0.05 eV lower.", "+1": "It found no state more than 0.05 eV lower.", "0": "It found no state more than 0.05 eV lower.", "−1": "It found no state more than 0.05 eV lower.", "−2": "It found no state more than 0.05 eV lower.", "−3": "It found no state more than 0.05 eV lower.", "−4": "It found no state more than 0.05 eV lower."}}, "g0w0": {"method": "Our DFT code ran G₀W₀ from r²SCAN, without spin–orbit coupling, on the host's own cell, with a k-mesh of 4×4×4, and on the defect's closed shells, with the supercell's 60 sites and one k-point. A closed shell's quasiparticle gives the level with the atoms held, and our own code corrects that for the cell's size, taking its charge as a point. VASP's energy of the relaxation that follows is added where an electron leaves, and subtracted where one arrives. A level that takes several electrons at once is the mean of its steps. These levels weren't converged in the cell's size or checked against measurements, and a d or f level can depend strongly on the functional from which G₀W₀ starts.", "host's_gap_eV": 11.57, "levels": {"(+2/+1)": {"r²SCAN's_level_as_percent_of_HSE06's_gap": 47, "G₀W₀'s_level_above_its_valence_band_eV": 5.93, "as_percent_of_its_gap": 51, "steps": [{"from_charge": 1, "to_charge": 2, "G₀W₀'s_level_with_the_atoms_held_eV": 4.43, "r²SCAN's_relaxation_energy_eV": 1.55, "change_in_a_larger_supercell_eV": -0.05}]}}}}, "HSE06": {"method": {"name": "HSE06 supercell at one k-point, with the atoms relaxed from where r²SCAN left them after a search in PBEsol, and also from where the other hybrid did, and corrected for its size, with r²SCAN's changes of energy in a larger supercell of 117 atoms", "program": "Our DFT code, after the semilocal runs in VASP 6.6.1, with our own scripts for the search, the relaxations and the size correction", "known_error": "As it's run here, against 33 measured levels of 4d and 5d metals on a site (21 in Si or Ge), this method was 0.12 eV off on average, or 10% of the gap (32% at worst), and mostly too high, where guessing mid-gap is 26% off. Any that it didn't find in the gap (6) count as at its edge. That passed our mark. The tests of the method as it's run here weren't blind: the calculation, and our rules for which values count, were refined after results on those cases had been seen, though nothing was fitted to them."}, "values": {"host_band_gap_eV": 9.44, "stable_charges": [4, 3, 2, 1, 0, -1, -2, -3, -4], "further_charges_may_be_stable": true, "transition_levels": [{"charges": "+4/+3", "above_valence_band_eV": 0.92, "below_conduction_band_eV": 8.53}, {"charges": "+3/+2", "above_valence_band_eV": 3.33, "below_conduction_band_eV": 6.12}, {"charges": "+2/+1", "above_valence_band_eV": 4.69, "below_conduction_band_eV": 4.75}, {"charges": "+1/0", "above_valence_band_eV": 6.75, "below_conduction_band_eV": 2.69}, {"charges": "0/-1", "above_valence_band_eV": 7.41, "below_conduction_band_eV": 2.03}, {"charges": "-1/-2", "above_valence_band_eV": 7.64, "below_conduction_band_eV": 1.8}, {"charges": "-2/-3", "above_valence_band_eV": 9.04, "below_conduction_band_eV": 0.4}, {"charges": "-3/-4", "above_valence_band_eV": 9.42, "below_conduction_band_eV": 0.02}], "capture_of_a_carrier": {"charge_before": 2, "captures": "electron", "zero_phonon_line_eV": 4.75, "relaxation_energy_eV": 1.45, "mean_phonon_energy_meV": 61, "huang_rhys_factor": 24.0, "classical_barrier_to_nonradiative_capture_eV": 1.87, "emission_peak_if_radiative_eV": 3.3, "emission_width_at_300_K_eV": 0.77}}}, "DD-RSH-CAM": {"method": {"name": "DD-RSH-CAM supercell at one k-point, with the atoms relaxed from where r²SCAN left them after a search in PBEsol, and also from where the other hybrid did, and corrected for its size, with r²SCAN's changes of energy in a larger supercell of 117 atoms", "program": "Our DFT code, after the semilocal runs in VASP 6.6.1, with our own scripts for the search, the relaxations and the size correction", "known_error": "As it's run here, against 31 measured levels of 4d and 5d metals on a site (21 in Si or Ge), this method was 0.17 eV off on average, or 13% of the gap (32% at worst), and mostly too high, where guessing mid-gap is 25% off. Any that it didn't find in the gap (6) count as at its edge. That passed our mark. It gave no value for 2 more. The tests of the method as it's run here weren't blind: the calculation, and our rules for which values count, were refined after results on those cases had been seen, though nothing was fitted to them."}, "values": {"host_band_gap_eV": 13.34, "stable_charges": [4, 3, 2, 1, 0, -1, -2, -3, -4, -5], "further_charges_may_be_stable": true, "transition_levels": [{"charges": "+4/+3", "above_valence_band_eV": 3.22, "below_conduction_band_eV": 10.13}, {"charges": "+3/+2", "above_valence_band_eV": 5.81, "below_conduction_band_eV": 7.53}, {"charges": "+2/+1", "above_valence_band_eV": 7.32, "below_conduction_band_eV": 6.02}, {"charges": "+1/0", "above_valence_band_eV": 9.31, "below_conduction_band_eV": 4.03}, {"charges": "0/-1", "above_valence_band_eV": 10.44, "below_conduction_band_eV": 2.91}, {"charges": "-1/-2", "above_valence_band_eV": 10.53, "below_conduction_band_eV": 2.81}, {"charges": "-2/-3", "above_valence_band_eV": 11.89, "below_conduction_band_eV": 1.45}, {"charges": "-3/-4", "above_valence_band_eV": 12.62, "below_conduction_band_eV": 0.73}, {"charges": "-4/-5", "above_valence_band_eV": 13.09, "below_conduction_band_eV": 0.25}], "capture_of_a_carrier": {"charge_before": 1, "captures": "hole", "zero_phonon_line_eV": 7.32, "relaxation_energy_eV": 1.79, "mean_phonon_energy_meV": 58, "huang_rhys_factor": 30.7, "classical_barrier_to_nonradiative_capture_eV": 4.26, "emission_peak_if_radiative_eV": 5.53, "emission_width_at_300_K_eV": 0.85}}}}, "formation_energy_from_the_elements_in_mid_gap": {"about": "The guest comes from its element at 0 K, and any atom that it replaces returns to its own, so no compound limits their chemical potentials. The Fermi level is in the middle of HSE06's gap, and each method has its own lowest charge there. The elements have r²SCAN's structures and magnetic orders in each method, but for weak moments and moves worth under 0.05 eV, and any change that r²SCAN found in a larger supercell is added in each. Unless it's noted otherwise, the r²SCAN and rev-vdW-DF2 values are VASP's, shifted by our DFT code's difference from it on single points in r²SCAN. The HSE06 value comes from the same code and supercells as its levels, with no dispersion forces. The rev-vdW-DF2 value comes from single points in VASP on r²SCAN's structures and spins, at each charge within 0.5 eV of the lowest in r²SCAN. HSE06's and rev-vdW-DF2's formation energies haven't been checked against measurements. HSE06's value rests on elemental Re, and a hybrid is poorly suited to a metal with partly filled d bands.", "r²SCAN": {"program": "VASP, shifted towards our DFT code", "charge": 1, "energy_eV": 9.55}, "HSE06": {"program": "our DFT code", "charge": 1, "energy_eV": 9.06, "by_charge_with_fermi_level_at_valence_band_top_eV": {"+4": -4.61, "+3": -3.69, "+2": -0.36, "+1": 4.34, "0": 11.09, "−1": 18.5, "−2": 26.15, "−3": 35.19, "−4": 44.61}}, "rev-vdW-DF2": {"program": "VASP, shifted towards our DFT code", "charge": 1, "energy_eV": 9.91}, "agreement": {"on_the_sign": "they agree", "spread_eV": 0.85, "spread_as_percent_of_the_mean_size": 9}}, "explaining_quantities": {"about": "These are for the first supercell, and the charges that came out stable, except those whose energy is only an estimate. Each functional relaxes from the last one's structure, and stops once it's predicted to gain under 8 meV more (16 in r²SCAN, after its first step), so distances may be a few hundredths of an Å off its own minimum, or still the last one's. One k-point can split bonds that should be equal, by as much as 6% for a soft centre in a narrow gap, and so a splitting of that size doesn't show a real distortion. A guest's move off its site may be false too. Orbitals are Kohn–Sham ones at the supercell's one k-point, which misses the band edges, and count from that functional's own valence-band top with no correction for the cell's charge, so they aren't transition levels. The nearest atoms needn't all be bonded.", "host_band_edges_on_r²SCAN's_structure_with_the_mean_potentials_aligned": {"r²SCAN": {"valence_band_top_eV": 0.0, "conduction_band_bottom_eV": 8.04}, "HSE06": {"valence_band_top_eV": -1.04, "conduction_band_bottom_eV": 8.41}}, "host_static_permittivity_in_r²SCAN_principal_values": [7.2, 7.2, 7.2], "r²SCAN": {"moments_and_shares": "within VASP's atomic spheres", "nearest_atoms_of_the_replaced_atom_Å": {"F": [2.35, 2.35, 2.35, 2.35, 2.35, 2.35, 2.35, 2.35]}, "by_charge": {"+4": {"nearest_atoms_Å": {"F": [1.94, 1.94, 1.94, 1.94, 1.95, 1.95, 1.95, 1.95]}, "guest_off_its_site_Å": 0.04, "largest_move_of_a_host_atom_Å": 0.83, "the_cell's_moment_μB": 1, "moment_on_the_guest_μB": 0.85, "highest_filled_orbital": {"eV": 0.44, "percent_on_the_guest": 68}, "lowest_empty_orbital": {"eV": 2.28, "percent_on_the_guest": 79}}, "+3": {"nearest_atoms_Å": {"F": [2.02, 2.02, 2.02, 2.02, 2.02, 2.02, 2.02, 2.02]}, "guest_off_its_site_Å": 0.0, "largest_move_of_a_host_atom_Å": 0.34, "the_cell's_moment_μB": 2, "moment_on_the_guest_μB": 1.76, "highest_filled_orbital": {"eV": 0.44, "percent_on_the_guest": 72}, "lowest_empty_orbital": {"eV": 2.9, "percent_on_the_guest": 84}}, "+2": {"nearest_atoms_Å": {"F": [2.09, 2.09, 2.09, 2.09, 2.09, 2.09, 2.09, 2.09]}, "guest_off_its_site_Å": 0.0, "largest_move_of_a_host_atom_Å": 0.27, "the_cell's_moment_μB": 1, "moment_on_the_guest_μB": 0.9, "highest_filled_orbital": {"eV": 3.28, "percent_on_the_guest": 86}, "lowest_empty_orbital": {"eV": 3.91, "percent_on_the_guest": 88}}, "+1": {"nearest_atoms_Å": {"F": [2.17, 2.17, 2.17, 2.18, 2.18, 2.18, 2.18, 2.18]}, "guest_off_its_site_Å": 0.0, "largest_move_of_a_host_atom_Å": 0.18, "the_cell's_moment_μB": 0, "highest_filled_orbital": {"eV": 4.29, "percent_on_the_guest": 90}, "lowest_empty_orbital": {"eV": 6.74, "percent_on_the_guest": 82}}, "0": {"nearest_atoms_Å": {"F": [2.0, 2.0, 2.0, 2.0, 3.21, 3.21, 3.23, 3.23]}, "guest_off_its_site_Å": 1.03, "largest_move_of_a_host_atom_Å": 0.18, "the_cell's_moment_μB": 3, "moment_on_the_guest_μB": 2.68, "highest_filled_orbital": {"eV": 4.47, "percent_on_the_guest": 90}, "lowest_empty_orbital": {"eV": 6.02, "percent_on_the_guest": 87}}, "-1": {"nearest_atoms_Å": {"F": [2.06, 2.06, 2.06, 2.06], "Ca": [3.04, 3.05, 3.22, 3.22]}, "guest_off_its_site_Å": 1.24, "largest_move_of_a_host_atom_Å": 0.23, "the_cell's_moment_μB": 2, "moment_on_the_guest_μB": 1.77, "highest_filled_orbital": {"eV": 5.72, "percent_on_the_guest": 88}, "lowest_empty_orbital": {"eV": 6.79, "percent_on_the_guest": 86}}, "-2": {"nearest_atoms_Å": {"F": [2.0, 2.06, 2.81, 2.82, 2.99, 3.02], "Ca": [2.96, 3.1]}, "guest_off_its_site_Å": 1.02, "largest_move_of_a_host_atom_Å": 1.93, "the_cell's_moment_μB": 3, "moment_on_the_guest_μB": 2.7, "highest_filled_orbital": {"eV": 5.83, "percent_on_the_guest": 91}, "lowest_empty_orbital": {"eV": 7.36, "percent_on_the_guest": 80}}, "-3": {"nearest_atoms_Å": {"F": [2.4, 2.76, 2.77, 2.93, 2.96, 3.04], "Ca": [2.98, 3.08]}, "guest_off_its_site_Å": 0.93, "largest_move_of_a_host_atom_Å": 2.05, "the_cell's_moment_μB": 4, "moment_on_the_guest_μB": 3.5, "highest_filled_orbital": {"eV": 6.09, "percent_on_the_guest": 86}, "lowest_empty_orbital": {"eV": 7.12, "percent_on_the_guest": 81}}, "-4": {"nearest_atoms_Å": {"F": [2.76, 2.78, 2.91, 2.94, 3.27, 3.33, 3.39], "Ca": [2.91, 3.23, 3.26, 3.33, 3.44]}, "guest_off_its_site_Å": 0.93, "largest_move_of_a_host_atom_Å": 1.86, "the_cell's_moment_μB": 3, "moment_on_the_guest_μB": 2.74, "highest_filled_orbital": {"eV": 6.3, "percent_on_the_guest": 84}, "lowest_empty_orbital": {"eV": 7.47, "percent_on_the_guest": 67}}}}, "HSE06": {"moments_and_shares": "Hirshfeld's and Voronoi's, in our DFT code", "nearest_atoms_of_the_replaced_atom_Å": {"F": [2.35, 2.35, 2.35, 2.35, 2.35, 2.35, 2.35, 2.35]}, "by_charge": {"+4": {"nearest_atoms_Å": {"F": [1.91, 1.91, 1.92, 1.92, 1.93, 1.93, 1.93, 1.94]}, "guest_off_its_site_Å": 0.03, "largest_move_of_a_host_atom_Å": 0.84, "the_cell's_moment_μB": 1, "moment_on_the_guest_μB": 0.79, "highest_filled_orbital": {"eV": 0.75, "percent_on_the_guest": 57}, "lowest_empty_orbital": {"eV": 4.17, "percent_on_the_guest": 66}}, "+3": {"nearest_atoms_Å": {"F": [2.0, 2.01, 2.01, 2.01, 2.01, 2.01, 2.01, 2.01]}, "guest_off_its_site_Å": 0.01, "largest_move_of_a_host_atom_Å": 0.35, "the_cell's_moment_μB": 2, "moment_on_the_guest_μB": 1.65, "highest_filled_orbital": {"eV": 1.05, "percent_on_the_guest": 62}, "lowest_empty_orbital": {"eV": 5.09, "percent_on_the_guest": 71}}, "+2": {"nearest_atoms_Å": {"F": [2.07, 2.07, 2.07, 2.07, 2.07, 2.07, 2.07, 2.07]}, "guest_off_its_site_Å": 0.0, "largest_move_of_a_host_atom_Å": 0.28, "the_cell's_moment_μB": 1, "moment_on_the_guest_μB": 0.85, "highest_filled_orbital": {"eV": 3.79, "percent_on_the_guest": 73}, "lowest_empty_orbital": {"eV": 6.09, "percent_on_the_guest": 73}}, "+1": {"nearest_atoms_Å": {"F": [2.15, 2.15, 2.16, 2.16, 2.16, 2.16, 2.16, 2.16]}, "guest_off_its_site_Å": 0.0, "largest_move_of_a_host_atom_Å": 0.2, "the_cell's_moment_μB": 0, "highest_filled_orbital": {"eV": 4.88, "percent_on_the_guest": 76}, "lowest_empty_orbital": {"eV": 9.0, "percent_on_the_guest": 66}}, "0": {"nearest_atoms_Å": {"F": [1.98, 1.98, 1.98, 1.98, 3.28, 3.28, 3.29, 3.29]}, "guest_off_its_site_Å": 1.07, "largest_move_of_a_host_atom_Å": 0.21, "the_cell's_moment_μB": 3, "moment_on_the_guest_μB": 2.56, "highest_filled_orbital": {"eV": 5.11, "percent_on_the_guest": 74}, "lowest_empty_orbital": {"eV": 7.98, "percent_on_the_guest": 70}}, "-1": {"nearest_atoms_Å": {"F": [2.04, 2.04, 2.05, 2.05], "Ca": [3.03, 3.14, 3.23, 3.23]}, "guest_off_its_site_Å": 1.2, "largest_move_of_a_host_atom_Å": 0.27, "the_cell's_moment_μB": 2, "moment_on_the_guest_μB": 1.73, "highest_filled_orbital": {"eV": 6.42, "percent_on_the_guest": 74}, "lowest_empty_orbital": {"eV": 8.79, "percent_on_the_guest": 66}}, "-2": {"nearest_atoms_Å": {"F": [1.98, 2.05, 2.84, 2.85, 3.0, 3.02], "Ca": [2.97, 3.11]}, "guest_off_its_site_Å": 1.01, "largest_move_of_a_host_atom_Å": 1.93, "the_cell's_moment_μB": 3, "moment_on_the_guest_μB": 2.68, "highest_filled_orbital": {"eV": 6.43, "percent_on_the_guest": 77}, "lowest_empty_orbital": {"eV": 8.94, "percent_on_the_guest": 57}}, "-3": {"nearest_atoms_Å": {"F": [2.43, 2.77, 2.8, 2.91, 2.96, 3.03], "Ca": [3.01, 3.11]}, "guest_off_its_site_Å": 0.9, "largest_move_of_a_host_atom_Å": 2.04, "the_cell's_moment_μB": 4, "moment_on_the_guest_μB": 3.61, "highest_filled_orbital": {"eV": 6.82, "percent_on_the_guest": 71}, "lowest_empty_orbital": {"eV": 8.73, "percent_on_the_guest": 60}}, "-4": {"nearest_atoms_Å": {"F": [2.77, 2.79, 2.9, 2.93, 3.29, 3.34, 3.35, 3.4], "Ca": [2.91, 3.2, 3.26, 3.33]}, "guest_off_its_site_Å": 0.92, "largest_move_of_a_host_atom_Å": 1.8, "the_cell's_moment_μB": 3, "moment_on_the_guest_μB": 2.87, "highest_filled_orbital": {"eV": 7.12, "percent_on_the_guest": 64}, "lowest_empty_orbital": {"eV": 8.94, "percent_on_the_guest": 39}}}}, "DD-RSH-CAM": {"moments_and_shares": "Hirshfeld's and Voronoi's, in our DFT code", "nearest_atoms_of_the_replaced_atom_Å": {"F": [2.35, 2.35, 2.35, 2.35, 2.35, 2.35, 2.35, 2.35]}, "by_charge": {"+4": {"nearest_atoms_Å": {"F": [1.89, 1.89, 1.89, 1.89, 1.9, 1.9, 1.9, 1.9]}, "guest_off_its_site_Å": 0.02, "largest_move_of_a_host_atom_Å": 0.86, "the_cell's_moment_μB": 1, "moment_on_the_guest_μB": 0.83, "highest_filled_orbital": {"eV": 0.8, "percent_on_the_guest": 57}, "lowest_empty_orbital": {"eV": 8.43, "percent_on_the_guest": 68}}, "+3": {"nearest_atoms_Å": {"F": [1.98, 1.98, 1.98, 1.98, 1.98, 1.98, 1.98, 1.98]}, "guest_off_its_site_Å": 0.0, "largest_move_of_a_host_atom_Å": 0.38, "the_cell's_moment_μB": 2, "moment_on_the_guest_μB": 1.7, "highest_filled_orbital": {"eV": 1.1, "percent_on_the_guest": 62}, "lowest_empty_orbital": {"eV": 9.52, "percent_on_the_guest": 71}}, "+2": {"nearest_atoms_Å": {"F": [2.05, 2.05, 2.05, 2.05, 2.05, 2.05, 2.05, 2.05]}, "guest_off_its_site_Å": 0.0, "largest_move_of_a_host_atom_Å": 0.31, "the_cell's_moment_μB": 1, "moment_on_the_guest_μB": 0.87, "highest_filled_orbital": {"eV": 4.45, "percent_on_the_guest": 74}, "lowest_empty_orbital": {"eV": 10.65, "percent_on_the_guest": 73}}, "+1": {"nearest_atoms_Å": {"F": [2.14, 2.14, 2.14, 2.14, 2.15, 2.15, 2.15, 2.15]}, "guest_off_its_site_Å": 0.0, "largest_move_of_a_host_atom_Å": 0.21, "the_cell's_moment_μB": 0, "highest_filled_orbital": {"eV": 5.47, "percent_on_the_guest": 77}, "lowest_empty_orbital": {"eV": 13.68, "percent_on_the_guest": 63}}, "0": {"nearest_atoms_Å": {"F": [1.97, 1.97, 1.97, 1.97, 3.31, 3.31], "Ca": [3.3, 3.32]}, "guest_off_its_site_Å": 1.06, "largest_move_of_a_host_atom_Å": 0.25, "the_cell's_moment_μB": 3, "moment_on_the_guest_μB": 2.61, "highest_filled_orbital": {"eV": 6.55, "percent_on_the_guest": 76}, "lowest_empty_orbital": {"eV": 12.79, "percent_on_the_guest": 69}}, "-1": {"nearest_atoms_Å": {"F": [2.07, 2.07, 2.07, 2.07], "Ca": [3.13, 3.17, 3.22, 3.22]}, "guest_off_its_site_Å": 1.16, "largest_move_of_a_host_atom_Å": 0.3, "the_cell's_moment_μB": 2, "moment_on_the_guest_μB": 1.78, "highest_filled_orbital": {"eV": 7.66, "percent_on_the_guest": 72}, "lowest_empty_orbital": {"eV": 13.55, "percent_on_the_guest": 64}}, "-2": {"nearest_atoms_Å": {"F": [1.97, 2.03, 2.89, 2.9, 3.05, 3.06], "Ca": [3.01, 3.15]}, "guest_off_its_site_Å": 1.0, "largest_move_of_a_host_atom_Å": 1.9, "the_cell's_moment_μB": 3, "moment_on_the_guest_μB": 2.77, "highest_filled_orbital": {"eV": 7.92, "percent_on_the_guest": 79}, "lowest_empty_orbital": {"eV": 13.26, "percent_on_the_guest": 39}}, "-3": {"nearest_atoms_Å": {"F": [2.45, 2.85, 2.88, 2.91, 2.95, 3.08], "Ca": [3.08, 3.18]}, "guest_off_its_site_Å": 0.84, "largest_move_of_a_host_atom_Å": 2.0, "the_cell's_moment_μB": 4, "moment_on_the_guest_μB": 3.77, "highest_filled_orbital": {"eV": 8.59, "percent_on_the_guest": 70}, "lowest_empty_orbital": {"eV": 13.06, "percent_on_the_guest": 48}}, "-4": {"nearest_atoms_Å": {"F": [2.82, 2.92, 2.95, 3.05, 3.19, 3.32, 3.34, 3.35], "Ca": [3.02, 3.18, 3.22]}, "guest_off_its_site_Å": 0.82, "largest_move_of_a_host_atom_Å": 1.73, "the_cell's_moment_μB": 3, "moment_on_the_guest_μB": 3.28, "highest_filled_orbital": {"eV": 9.06, "percent_on_the_guest": 57}, "lowest_empty_orbital": {"eV": 13.07, "percent_on_the_guest": 23}}, "-5": {"nearest_atoms_Å": {"F": [2.92, 3.01, 3.06, 3.08, 3.27, 3.29, 3.63], "Ca": [2.94, 3.26, 3.28, 3.32, 3.38]}, "guest_off_its_site_Å": 0.84, "largest_move_of_a_host_atom_Å": 1.98, "the_cell's_moment_μB": 2, "moment_on_the_guest_μB": 3.0, "highest_filled_orbital": {"eV": 9.4, "percent_on_the_guest": 33}, "lowest_empty_orbital": {"eV": 13.12, "percent_on_the_guest": 22}}}}}, "structure": {"host": {"relaxed_in": "r²SCAN", "relaxed_by": "our DFT code", "cell": {"a": 5.438}, "sites": [["Ca", "4a", 0, 0, 0], ["F", "8c", 0.25, 0.25, 0.25]], "starting_structure": "a measured one from the Crystallography Open Database"}, "defect_in_r²SCAN": {"supercell_vectors_Å": [[-2.719, 5.438, 8.157], [8.157, 5.438, 2.719], [-8.157, 5.438, -2.719]], "the_16_nearest_atoms_from_the_guest_by_charge_Å": {"+4": [["F", 1.54, -0.7, -0.94], ["F", -1.42, 0.71, -1.11], ["F", 1.42, 0.71, 1.11], ["F", -1.54, -0.7, 0.95], ["F", -0.66, -1.51, -1.05], ["F", 0.66, -1.51, 1.05], ["F", 0.76, 1.51, -0.98], ["F", -0.76, 1.51, 0.99], ["Ca", 2.81, 2.81, -0.03], ["Ca", -2.81, 2.81, 0.03], ["Ca", -2.77, -2.86, 0.03], ["Ca", 2.77, -2.86, -0.03], ["Ca", -0.02, 2.86, -2.82], ["Ca", 0.02, 2.86, 2.83], ["Ca", 2.91, -0.05, -2.79], ["Ca", -2.91, -0.05, 2.79]], "+3": [["F", 1.17, 1.16, 1.17], ["F", -1.17, 1.16, -1.17], ["F", 1.15, -1.18, 1.18], ["F", 1.18, -1.17, -1.15], ["F", -1.15, -1.18, -1.17], ["F", 1.16, 1.17, -1.16], ["F", -1.19, -1.16, 1.16], ["F", -1.17, 1.18, 1.16], ["Ca", 2.75, 0.0, 2.8], ["Ca", 2.8, 0.0, -2.75], ["Ca", -2.75, 0.0, -2.8], ["Ca", -2.8, 0.0, 2.75], ["Ca", 2.77, 2.79, -0.02], ["Ca", -0.02, 2.79, -2.77], ["Ca", 2.77, -2.8, -0.02], ["Ca", -2.77, 2.8, 0.02]], "+2": [["F", 1.22, 1.2, 1.2], ["F", 1.23, -1.2, -1.19], ["F", -1.22, 1.2, -1.2], ["F", -1.22, -1.2, -1.2], ["F", 1.22, -1.2, 1.2], ["F", -1.22, -1.2, 1.19], ["F", 1.22, 1.2, -1.19], ["F", -1.22, 1.2, 1.19], ["Ca", 0.01, 2.75, 2.73], ["Ca", -0.01, 2.74, -2.73], ["Ca", -0.01, -2.75, -2.73], ["Ca", 0.01, -2.75, 2.73], ["Ca", 2.74, 0.0, 2.76], ["Ca", -2.74, 0.0, -2.76], ["Ca", -2.74, 2.76, 0.02], ["Ca", -2.74, -2.76, 0.02]], "+1": [["F", 1.25, 1.26, -1.25], ["F", 1.25, -1.26, -1.25], ["F", -1.26, -1.26, -1.25], ["F", -1.26, 1.26, -1.25], ["F", 1.25, 1.26, 1.26], ["F", -1.26, -1.26, 1.26], ["F", 1.25, -1.26, 1.26], ["F", -1.26, 1.26, 1.26], ["Ca", 2.72, 0.0, -2.71], ["Ca", 2.71, 2.72, -0.01], ["Ca", -0.01, -2.72, -2.71], ["Ca", -0.01, 2.72, -2.71], ["Ca", -2.72, -2.72, 0.01], ["Ca", -2.72, 0.0, -2.72], ["Ca", 2.72, -2.72, -0.01], ["Ca", -2.72, 2.72, 0.01]], "0": [["F", -0.27, 1.4, -1.39], ["F", -0.27, -1.4, -1.39], ["F", -0.26, -1.41, 1.39], ["F", -0.26, 1.41, 1.39], ["F", 2.44, 1.47, 1.48], ["F", 2.44, -1.47, 1.47], ["F", 2.46, 1.46, -1.48], ["F", 2.46, -1.46, -1.48], ["Ca", -1.77, 0.0, 2.78], ["Ca", -1.8, 0.0, -2.79], ["Ca", -1.79, 2.82, 0.0], ["Ca", -1.79, -2.82, 0.0], ["F", -3.02, 1.39, 1.39], ["F", -3.02, -1.39, 1.39], ["F", -3.04, 1.4, -1.38], ["F", -3.04, -1.4, -1.38]], "-1": [["F", -0.07, 1.56, -1.35], ["F", -0.07, -1.56, 1.35], ["F", -0.07, -1.56, -1.35], ["F", -0.07, 1.56, 1.35], ["Ca", -1.48, 0.0, 2.66], ["Ca", -1.52, 0.0, -2.65], ["Ca", -1.56, 2.82, 0.0], ["Ca", -1.56, -2.82, 0.0], ["F", 2.71, -1.49, 1.51], ["F", 2.71, 1.49, 1.51], ["F", 2.72, 1.49, -1.5], ["F", 2.72, -1.49, -1.5], ["F", -2.86, 1.42, 1.4], ["F", -2.86, -1.42, 1.39], ["F", -2.88, -1.43, -1.37], ["F", -2.88, 1.43, -1.37]], "-2": [["F", 0.48, -1.88, -0.47], ["F", -0.6, 1.88, 0.6], ["F", 2.37, -1.12, 1.01], ["F", -1.0, -1.14, -2.38], ["Ca", -2.06, 0.38, 2.09], ["F", -0.86, 1.88, -2.16], ["F", 2.16, 1.92, 0.87], ["Ca", -2.01, -2.25, -0.7], ["Ca", 0.69, -2.26, 2.03], ["F", 2.19, -1.0, -2.2], ["F", 2.12, 1.88, -2.08], ["F", -3.46, -0.96, 0.76], ["F", -0.73, -0.98, 3.49], ["F", -0.78, -3.67, 0.76], ["Ca", 0.69, 3.16, 2.08], ["Ca", -2.07, 3.15, -0.72]], "-3": [["F", -0.9, 2.04, 0.9], ["F", 2.24, -1.18, 1.08], ["F", -1.07, -1.2, -2.25], ["F", -0.89, 1.92, -2.02], ["F", 2.04, 1.94, 0.93], ["Ca", -2.08, 0.3, 2.11], ["F", 2.03, -0.99, -2.04], ["Ca", -2.16, -2.15, -0.43], ["Ca", 0.42, -2.18, 2.15], ["F", 2.03, 1.94, -1.99], ["F", -1.99, -2.05, 1.98], ["F", -0.74, -3.69, 0.68], ["Ca", -2.15, 3.18, -0.59], ["F", -3.74, -0.8, 0.76], ["Ca", 0.57, 3.18, 2.18], ["Ca", -2.16, 0.46, -3.23]], "-4": [["F", 0.86, -2.15, -1.5], ["F", 0.78, -2.13, 1.61], ["F", -2.3, 0.95, -1.5], ["Ca", 2.04, 2.07, 0.06], ["F", -2.28, 0.92, 1.61], ["Ca", -0.51, 2.04, -2.45], ["Ca", 2.01, -0.48, -2.52], ["F", -2.11, -2.05, -1.43], ["Ca", 2.0, -0.47, 2.62], ["F", -2.14, -2.06, 1.52], ["F", 1.67, 1.76, 2.37], ["Ca", -0.59, 2.08, 2.68], ["F", 1.79, 1.82, -2.33], ["Ca", 2.01, -3.26, 0.09], ["F", 0.67, 3.65, -1.15], ["F", 3.67, 0.65, -1.29]]}}}, "notes": {"on all the methods": ["Charges from +4 to −5 were calculated, in a supercell of 60 atoms whose images lie 10.2 Å apart. There, at one mean-value k-point, away from Γ, VASP relaxed 176 defect structures with PBEsol, and then, with r²SCAN, the best at each charge that the defect held. A relaxation stops, often at its first step in the second functional, once it is predicted to gain under 4 meV more in the first or 8 meV in the second (16 after its first step), and that gain is counted. One that runs out of steps may have up to 50 meV left. The size correction (after Kumagai and Oba) uses a static permittivity of 7.2. Of the structures in PBEsol, 104 began from random distortions, at charges of +4, +3, +2, +1, 0, −1, −2, −3, −4 and −5, and one of these came to no usable end. Where PBEsol left other forms near the best there, the lowest few were relaxed in r²SCAN too. Last, 13 in PBEsol began from the best structure of a nearby charge. That stage, with its finds carried to nearby charges, lowered the first supercell's own state by 0.27 eV at −2. Since the first supercell's size can decide between close structures, five more of them, at charges of 0, −3 and −4, were relaxed in r²SCAN in a larger one too. No clearly lower state came of that.", "Only the nearest neighbours are listed, so longer bonds may be left out.", "Every value leaves out spin–orbit coupling, which in r²SCAN hardly changes the host's gap. It is strong in the 5d shell of Re, so any level or spin that involves that shell is less sure.", "The host was relaxed with its symmetry kept. On a coarser k-mesh that both codes took, VASP's gap with the supercell's PAW files differs from our DFT code's in HSE06 by −0.006 eV (−0.1%), and in DD-RSH-CAM by −0.030 eV (−0.2%).", "DD-RSH-CAM's share of exact exchange comes from the electronic permittivity in r²SCAN, and wasn't made self-consistent. Fitted to the screening in the random-phase approximation on r²SCAN's bands, its inverse range is 1.51 Å⁻¹.", "The search can still miss a lower structure. In 91 settled defects of a random sample, twelve further random starting structures at each charge that they held lowered the least energy at some Fermi level by over 0.1 eV in 11, in r²SCAN's first supercell. The median of those falls was 0.4 eV (17% of the gap), and the largest 1.9 eV. Counting unstable charges too, 27 of 424 states fell by over 0.1 eV. This record's values include no such further random structures.", "At a charge of −2, the stage with random starts replaced the search's earlier state, for a gain of under 0.5 eV. That earlier state didn't go on to any larger supercell or hybrid, where it could be the lower. ", "To scale any error here, 0.1 eV is 1.1% of this crystal's gap in HSE06. The tests and other runs of ours that the methods' notes cite mostly used earlier builds of the programs."], "on r²SCAN": ["In r²SCAN the two codes differ on the level (+4/+3) by 0.38 eV, or 4% of the gap.", "In r²SCAN the two codes differ on the level (+3/+2) by 0.31 eV, or 3% of the gap.", "In r²SCAN the two codes differ on the level (+2/+1) by 0.25 eV, or 3% of the gap.", "In r²SCAN the two codes differ on the level (+1/0) by 0.20 eV, or 2% of the gap.", "Aligned by the mean electrostatic potential, HSE06's valence-band top lies 1.04 eV below r²SCAN's, and its conduction-band bottom 0.37 eV above r²SCAN's, whose gap is 8.04 eV with the supercell's settings. Unless it is said below, a deep level stays put while those edges move, so its depth changes by that edge's shift.", "With r²SCAN, VASP also relaxed the states that are stable or nearly so in a larger supercell, of 117 atoms whose images lie 12.8 Å apart, and corrected them likewise. That changed their energies by +0.79 eV at +4, +0.07 eV at +3, +0.02 eV at +2, −0.03 eV at +1, +0.04 eV at 0, +0.03 eV at −1, 0.00 eV at −2, +0.16 eV at −3 and +0.25 eV at −4. The results include those changes, while the structures and the relaxation that follows a capture are the first cell's. Any other charge takes the change of the nearest one that was repeated. Counting from the valence-band top, the first cell alone gave (+4/+3) at 1.61 eV; (+3/+2) at 2.94 eV; (+2/+1) at 4.47 eV; (+1/0) at 6.71 eV; (0/−1) at 7.21 eV; (−1/−2) at 7.56 eV; (−2/−3) at 8.74 eV; (−3/−4) at 9.06 eV. A still larger cell might move (+4/+3) and (−2/−3) by up to as much again, either way.", "At a charge of +3, with two unpaired electrons and 90% of the atoms' spin on one Re, it has 8 F at 2.02 Å, where Ca had 8 F at 2.35 Å. At a charge of +2, with one unpaired electron and 92% of the atoms' spin on one Re, it has 8 F at 2.09 Å, where Ca had 8 F at 2.35 Å. At a charge of +4, with one unpaired electron and 87% of the atoms' spin on one Re, it has 8 F at 1.94 Å, where Ca had 8 F at 2.35 Å, and 8 F atoms have moved 0.7 to 0.8 Å off their sites. At a charge of +1, it has 8 F at 2.18 Å, where Ca had 8 F at 2.35 Å. At a charge of 0, with three unpaired electrons and 92% of the atoms' spin on one Re, it has 4 F at 2.00 Å, where Ca had 8 F at 2.35 Å (of which 4 F are now 3.22 Å away), and lies 1.0 Å off the site.", "Of that relaxation, 0.67 eV is the correction for the cell's size, mostly for the ions' polarisation beyond it. The motion and its forces are only those within the cell. By the forces that set off that motion, the phonons' mean energy is 61 meV, and so the Huang–Rhys factor is 22. That makes the band 0.67 eV wide at half its height in the cold, and 0.74 eV at 300 K. The two states' parabolas cross 2.6 eV up, which is the classical barrier to capture without light. Any error in HSE06's gap passes into these energies. Stiff modes rule the phonons' mean energy, so the Huang–Rhys factor is a lower bound. This isn't the light of a transition within Re's own d or f shells, which wasn't calculated. In our tests of an earlier version of this method in GaN, emission peaks were 0.15 to 0.9 eV too low, or 4 to 26% of its gap.", "Where Re has a partly filled d or f shell, its levels are less sure, since r²SCAN misplaces such a shell. The search stops at a charge of +4, though the defect may have more electrons to lose. So a level may be missing, and the formation energy too high where the Fermi level is low. Runs beyond it were made, but some didn't settle or moved atoms too far out for this cell.", "F₂ is taken as no richer than at 1000 K and 1 bar, and all else is at 0 K. With the Fermi level less than 3.21 eV above the valence-band top, or less than 0.06 eV below the conduction-band bottom, its energy is below zero, so it would form until it had pushed the Fermi level back.", "At a charge of −5, where it isn't stable, the last carriers may be the band's own, which only so small a cell holds near the defect. The size correction reaches 5.8 eV in the first supercell, so the energy at a charge of +4, +3, −3, −4 and −5 is less sure. The level (+4/+3) lies inside r²SCAN's own valence band, and would leave the gap if it moved with that edge to HSE06's. The level (−3/−4) lies inside r²SCAN's own conduction band, and would leave the gap if it moved with that edge to HSE06's. By this method, the last hole at a charge of +4 is bound hardly more deeply, if at all, than one that traps itself in the perfect crystal, which gains 1.76 eV with its self-interaction avoided. So it may belong or pass to the host, and that charge may not be stable. Its structure at a charge of −1, −2, −3 and −4 isn't described here, and may differ by bonds that are broken or made. HSE06 often makes so wide a gap too narrow, by a few tenths of an eV or, in the widest, by over 2 eV, so levels may lie further from one edge or both than is given, and one just inside the true gap may be missed. The edges' error also passes into the formation energies of charged states, and of those with a shallow or localised carrier.", "The chemical potentials rest on energies at 0 K in r²SCAN, by our DFT code, of the elements, the host and any competing phases, each relaxed within its symmetry and searched for lower magnetic states in small cells. Those phases were picked from lists of known and predicted crystals by earlier calculations and learned potentials' estimates, so one may have been missed. Unmeasured cells that seem to be only the host with a little of the guest weren't counted.", "The potentials depend on a compound of which our lists have no measured structure. If it isn't really so stable, the defect would usually cost less."], "on HSE06": ["Our DFT code then relaxed the perfect cell and 13 of the defect's structures in HSE06, on the same lattice. The perfect cell's atoms hardly moved. The valence-band top is the perfect cell's highest level, moved by HSE06's step from its k-point to the true top, and the gap of 9.4 eV is HSE06's by our DFT code.", "At each structure's end our DFT code searched for a lower electronic state, with the net spin free. The atoms were held in that search, so it can miss a state that is lower only once they have moved. For the states that count it found none more than 0.03 eV lower.", "At a charge of −5 the defect was also relaxed from the structure and spin that it has in DD-RSH-CAM, which gave no clearly lower state that it holds tightly. At a charge of −4 the defect was also relaxed from the structure and spin that it has in DD-RSH-CAM, which gave no clearly lower state that it holds tightly.", "With r²SCAN, VASP also relaxed the states that are stable or nearly so in a larger supercell, of 117 atoms whose images lie 12.8 Å apart, and corrected them likewise. That changed their energies by +0.79 eV at +4, +0.07 eV at +3, +0.02 eV at +2, −0.03 eV at +1, +0.04 eV at 0, +0.03 eV at −1, 0.00 eV at −2, +0.16 eV at −3 and +0.25 eV at −4. HSE06 wasn't run in that cell, and its energies at those charges are given the same changes. A still larger cell might move a level by up to as much again, either way. Any other charge takes the change of the nearest one that was repeated.", "As the Fermi level rises through the gap, the defect's charge goes from +4 to +3, then +2, then +1, then 0, then −1, then −2, then −3, then −4. (+4/+3) lies 0.92 eV above the valence-band top and 8.53 eV below the conduction-band bottom. (+3/+2) lies 3.33 eV above the valence-band top and 6.12 eV below the conduction-band bottom. (+2/+1) lies 4.69 eV above the valence-band top and 4.75 eV below the conduction-band bottom. (+1/0) lies 6.75 eV above the valence-band top and 2.69 eV below the conduction-band bottom. (0/−1) lies 7.41 eV above the valence-band top and 2.03 eV below the conduction-band bottom. (−1/−2) lies 7.64 eV above the valence-band top and 1.80 eV below the conduction-band bottom. (−2/−3) lies 9.04 eV above the valence-band top and 0.40 eV below the conduction-band bottom. (−3/−4) lies 9.42 eV above the valence-band top and 0.02 eV below the conduction-band bottom.", "Counting from the valence-band top, the study from r²SCAN's energies, in the same gap, has (+4/+3) at 0.90 eV; (+3/+2) at 2.89 eV; (+2/+1) at 4.42 eV; (+1/0) at 6.78 eV; (0/−1) at 7.20 eV; (−1/−2) at 7.53 eV; (−2/−3) at 8.90 eV; (−3/−4) at 9.14 eV.", "At a charge of +3, with two unpaired electrons and 82% of the atoms' spin on one Re, it has 8 F at 2.01 Å, where Ca had 8 F at 2.35 Å. At a charge of +4, with one unpaired electron and 79% of the atoms' spin on one Re, it has 8 F at 1.92 Å, where Ca had 8 F at 2.35 Å, and 8 F atoms have moved 0.7 to 0.8 Å off their sites. At a charge of +2, with one unpaired electron and 86% of the atoms' spin on one Re, it has 8 F at 2.07 Å, where Ca had 8 F at 2.35 Å. At a charge of +1, it has 8 F at 2.16 Å, where Ca had 8 F at 2.35 Å. At a charge of 0, with three unpaired electrons and 85% of the atoms' spin on one Re, it has 4 F at 1.98 Å, where Ca had 8 F at 2.35 Å (of which 4 F are now 3.28 Å away), and lies 1.1 Å off the site.", "The defect's own relaxation in HSE06 gained 0.07 eV at +4, 0.07 eV at +3, 0.05 eV at +2, 0.03 eV at +1, 0.02 eV at 0, 0.04 eV at −1, 0.02 eV at −2, 0.02 eV at −3, 0.03 eV at −4 and 0.01 eV at −5.", "At a charge of +2 the defect can capture an electron from the conduction-band bottom, which frees 4.75 eV. The atoms then move, by 1.6 amu^½ Å in mass-weighted distance, and give 1.45 eV to phonons, so the emission peaks at 3.30 eV. Of that relaxation, 0.66 eV is the correction for the cell's size, mostly for the ions' polarisation beyond it. The motion and its forces are only those within the cell. By the forces that set off that motion, the phonons' mean energy is 61 meV, and so the Huang–Rhys factor is 24. That makes the band 0.70 eV wide at half its height in the cold, and 0.77 eV at 300 K. The two states' parabolas cross 1.9 eV up, which is the classical barrier to capture without light. Any error in HSE06's gap passes into these energies. Stiff modes rule the phonons' mean energy, so the Huang–Rhys factor is a lower bound. This isn't the light of a transition within Re's own d or f shells, which wasn't calculated. This hybrid's light, as it's calculated here, wasn't checked against measurement.", "Where Re has a partly filled d or f shell, its levels are less sure, since its starting structures and spins come from semilocal functionals, and a hybrid too can misplace such a shell. That near the conduction-band bottom, and at so high a charge, (−3/−4) may not lie in the gap at all, given the error of the correction for the cell's size. The search stops at a charge of +4, though the defect may have more electrons to lose. So a level may be missing where the Fermi level is low. Runs beyond it were made, but some didn't settle or moved atoms too far out for this cell.", "The charge −1 is stable by only 0.11 eV, which is within this method's error, so it may not be stable at all. In the study in r²SCAN, the last hole at a charge of +4 is bound hardly more deeply, if at all, than one that traps itself in the perfect crystal, which gains 1.76 eV with its self-interaction avoided. So it may belong or pass to the host, and that charge may not be stable. HSE06 often makes so wide a gap too narrow, by a few tenths of an eV or, in the widest, by over 2 eV, so levels may lie further from one edge or both than is given, and one just inside the true gap may be missed."], "on DD-RSH-CAM": ["Our DFT code then relaxed the perfect cell and twelve of the defect's structures in DD-RSH-CAM, on the same lattice. The perfect cell's atoms hardly moved. The valence-band top is the perfect cell's highest level, moved by DD-RSH-CAM's step from its k-point to the true top, and the gap of 13.3 eV is DD-RSH-CAM's by our DFT code. DD-RSH-CAM's share of exact exchange falls from 100% at short range to 46% at long range, which is the inverse of the crystal's electronic permittivity, and is half way between at 0.3 Å.", "At each structure's end our DFT code searched for a lower electronic state, with the net spin free. The atoms were held in that search, so it can miss a state that is lower only once they have moved. For the states that count it found none more than 0.03 eV lower.", "At a charge of −4 the defect was also relaxed from the structure and spin that it has in HSE06, which gave no clearly lower state that it holds tightly.", "With r²SCAN, VASP also relaxed the states that are stable or nearly so in a larger supercell, of 117 atoms whose images lie 12.8 Å apart, and corrected them likewise. That changed their energies by +0.79 eV at +4, +0.07 eV at +3, +0.02 eV at +2, −0.03 eV at +1, +0.04 eV at 0, +0.03 eV at −1, 0.00 eV at −2, +0.16 eV at −3 and +0.25 eV at −4. DD-RSH-CAM wasn't run in that cell, and its energies at those charges are given the same changes. A still larger cell might move a level by up to as much again, either way. Any other charge takes the change of the nearest one that was repeated.", "As the Fermi level rises through the gap, the defect's charge goes from +4 to +3, then +2, then +1, then 0, then −1, then −2, then −3, then −4, then −5. (+4/+3) lies 3.22 eV above the valence-band top and 10.13 eV below the conduction-band bottom. (+3/+2) lies 5.81 eV above the valence-band top and 7.53 eV below the conduction-band bottom. (+2/+1) lies 7.32 eV above the valence-band top and 6.02 eV below the conduction-band bottom. (+1/0) lies 9.31 eV above the valence-band top and 4.03 eV below the conduction-band bottom. (0/−1) lies 10.44 eV above the valence-band top and 2.91 eV below the conduction-band bottom. (−1/−2) lies 10.53 eV above the valence-band top and 2.81 eV below the conduction-band bottom. (−2/−3) lies 11.89 eV above the valence-band top and 1.45 eV below the conduction-band bottom. (−3/−4) lies 12.62 eV above the valence-band top and 0.73 eV below the conduction-band bottom. (−4/−5) lies 13.09 eV above the valence-band top and 0.25 eV below the conduction-band bottom.", "Counting from the valence-band top, the study from r²SCAN's energies, in HSE06's gap of 9.4 eV, has (+4/+3) at 0.90 eV; (+3/+2) at 2.89 eV; (+2/+1) at 4.42 eV; (+1/0) at 6.78 eV; (0/−1) at 7.20 eV; (−1/−2) at 7.53 eV; (−2/−3) at 8.90 eV; (−3/−4) at 9.14 eV.", "At a charge of +3, with two unpaired electrons and 85% of the atoms' spin on one Re, it has 8 F at 1.98 Å, where Ca had 8 F at 2.35 Å. At a charge of +4, with one unpaired electron and 83% of the atoms' spin on one Re, it has 8 F at 1.90 Å, where Ca had 8 F at 2.35 Å, and 8 F atoms have moved 0.7 to 0.9 Å off their sites. At a charge of +2, with one unpaired electron and 87% of the atoms' spin on one Re, it has 8 F at 2.05 Å, where Ca had 8 F at 2.35 Å. At a charge of +1, it has 8 F at 2.15 Å, where Ca had 8 F at 2.35 Å. At a charge of 0, with three unpaired electrons and 86% of the atoms' spin on one Re, it has 4 F at 1.97 Å, where Ca had 8 F at 2.35 Å (of which 4 F are now 3.32 Å away), and lies 1.1 Å off the site.", "The defect's own relaxation in DD-RSH-CAM gained 0.37 eV at +4, 0.27 eV at +3, 0.17 eV at +2, 0.07 eV at +1, 0.07 eV at 0, 0.12 eV at −1, 0.08 eV at −2, 0.09 eV at −3, 0.15 eV at −4 and 0.19 eV at −5.", "At a charge of +1 the defect can capture a hole from the valence-band top, which frees 7.32 eV. The atoms then move, by 1.8 amu^½ Å in mass-weighted distance, and give 1.79 eV to phonons, so the emission peaks at 5.53 eV. Of that relaxation, 0.79 eV is the correction for the cell's size, mostly for the ions' polarisation beyond it. The motion and its forces are only those within the cell. By the forces that set off that motion, the phonons' mean energy is 58 meV, and so the Huang–Rhys factor is 31. That makes the band 0.76 eV wide at half its height in the cold, and 0.85 eV at 300 K. The two states' parabolas cross 4.3 eV up, which is the classical barrier to capture without light. Any error in DD-RSH-CAM's gap passes into these energies. Stiff modes rule the phonons' mean energy, so the Huang–Rhys factor is a lower bound. This isn't the light of a transition within Re's own d or f shells, which wasn't calculated. This hybrid's light, as it's calculated here, wasn't checked against measurement.", "Where Re has a partly filled d or f shell, its levels are less sure, since its starting structures and spins come from semilocal functionals, and a hybrid too can misplace such a shell. That near the conduction-band bottom, and at so high a charge, (−4/−5) may not lie in the gap at all, given the error of the correction for the cell's size. At a charge of −5 the correction for the cell's size is 6.2 eV. It takes the charge as a point, and hasn't been tested here at so high a charge, so what rests on that state is less sure than usual. The search stops at a charge of +4, though the defect may have more electrons to lose. So a level may be missing where the Fermi level is low. Runs beyond it were made, but some didn't settle or moved atoms too far out for this cell. The search stops at a charge of −5, though the defect may have room for more electrons. So a level may be missing where the Fermi level is high.", "The charge −1 is stable by only 0.04 eV, which is within this method's error, so it may not be stable at all. In the study in r²SCAN, the last hole at a charge of +4 is bound hardly more deeply, if at all, than one that traps itself in the perfect crystal, which gains 1.76 eV with its self-interaction avoided. So it may belong or pass to the host, and that charge may not be stable. In our tests on seven alkali halides, DD-RSH-CAM's gap was within 0.45 eV of the measured one in five, and 0.8 and 1.3 eV too wide in the two fluorides. So this gap may be too wide, and levels may lie nearer one edge or both than is given."]}, "run_times": ["HSE06 single point, with a search for lower states, in our DFT code, 2 runs (60 atoms): 106 to 194 s each on 8 vCPUs (AMD EPYC).", "HSE06 relaxation, with a search for lower states, in our DFT code, 14 runs (60 atoms): 82 to 3,541 s each on 8 vCPUs (AMD EPYC, Intel Xeon).", "HSE06 band edges of the host in our DFT code (3 atoms): 7 s on 16 vCPUs (AMD EPYC).", "DD-RSH-CAM single point, with a search for lower states, in our DFT code, 2 runs (60 atoms): 270 to 2,021 s each on 8 vCPUs (AMD EPYC).", "DD-RSH-CAM relaxation, with a search for lower states, in our DFT code, 14 runs (60 atoms): 139 to 8,984 s each on 8 vCPUs (AMD EPYC, Intel Xeon).", "DD-RSH-CAM band edges of the host in our DFT code (3 atoms): 8 s on 16 vCPUs (AMD EPYC).", "HSE06 single point of a reference in our DFT code, 2 runs (1 to 2 atoms): 13 to 48 s each on 8 vCPUs (AMD EPYC).", "r²SCAN single point, with a search for lower states, in our DFT code, 10 runs (60 atoms): 30 to 422 s each on 8 vCPUs (AMD EPYC, Intel Xeon).", "r²SCAN single point of a reference in our DFT code, 2 runs (1 to 2 atoms): 3 to 8 s each on 8 vCPUs (AMD EPYC).", "G₀W₀ of the host in our DFT code (3 atoms): 6 s on 16 vCPUs (AMD EPYC).", "G₀W₀ of a doped supercell in our DFT code (60 atoms): 33 s on 16 vCPUs (AMD EPYC)."]}